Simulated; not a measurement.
{"formula": "Ta7S12", "space_group": "C2/m", "property": "orbital make-up of the electronic states", "method": {"name": "r²SCAN+rVV10, with Löwdin's projections of the states", "program": "our DFT code", "known_error": "In our tests on 61 crystals, our DFT code and VASP agreed within 0.05 eV on a centre and 1 point on a share nine times in ten, but another choice of orbitals often changes a share by 10 to 60% of itself, and typically moves a centre by 0.1 eV, or by 0.3 for an early metal's d and 0.7 for a metal's p."}, "notes": ["Our DFT code projects the states on free atoms' orbitals, made orthogonal by Löwdin's method, and our own script averages over energy, so counts and shares are approximate.", "A shell's centre is the mean energy of the middle 80% of its filled states, over all its element's atoms, and its marks are the means around their 10% and 90% points. Its count includes its share of the bonds, so a formally empty shell has one too.", "Energies are from the Fermi level, and states are counted down to −17 eV. A shell may have gaps between its marks, so its centre is a mean and needn't be a level. Weight in a distant band can pull a mark far out, and the centre too.", "Densities of states are of both spins, and are converged to about 5%, except beside narrow peaks and in dips. Those at the Fermi level are averaged over about 0.1 eV, so beside a steep edge they take in its tail.", "The rest of the states lies in shells that aren't named, such as most elements' outer s, or in no orbital, as between the atoms. Most metals' empty p shells aren't projected on, so their neighbours' counts and shares take in part of that weight.", "These states are calculated without spin–orbit coupling, which would split Ta 5d.", "The remaining notes are on the crystal's structure and ground state.", "The magnetic orders were compared without spin–orbit coupling, which is strong on Ta, and can change which is lowest.", "r²SCAN+rVV10 can give a metal moments that are too large, or that the real one lacks, and can choose the wrong order."], "caution": "The crystal's structure or ground state is in some doubt; see the notes after the results.", "structure": {"cell": {"a": 5.731, "b": 9.923, "c": 12.541, "beta": 98.79}, "sites": [["Ta", "2a", 0, 0, 0], ["Ta", "4i", 0.0849, 0, 0.254], ["Ta", "8j", 0.0842, 0.3333, 0.252], ["S", "4i", 0.2085, 0, 0.6225], ["S", "4i", 0.2928, 0, 0.8767], ["S", "8j", 0.2082, 0.167, 0.1233], ["S", "8j", 0.2063, 0.3326, 0.6226]], "relaxed_in": "r²SCAN+rVV10", "starting_structure": "a calculated one from the Materials Project"}, "values": {"filled_shells": {"Ta 5d": {"electrons_per_atom": 3.9, "centre_eV": null, "lower_mark_eV": null, "upper_mark_eV": -0.4}, "S 3p": {"electrons_per_atom": 4.4, "centre_eV": -3.95, "lower_mark_eV": -6.4, "upper_mark_eV": -1.9}}, "states_at_the_fermi_level_per_eV_per_atom": 0.39, "mean_states_per_eV_per_atom_in_ranges_from_the_fermi_level": {"−1.5 to 0 eV": 0.39, "−0.3 to 0 eV": 0.49, "0 to 0.3 eV": 0.31, "0 to 1.5 eV": 0.22}, "shares_at_the_fermi_level_percent": {"Ta 5d": 74, "S 3p": 20, "the rest": 6}, "states_at_the_fermi_level_per_eV_per_atom_of_its_element": {"Ta 5d": 0.78, "S 3p": 0.12}}, "ground_state": {"method": "r²SCAN+rVV10", "program": "our DFT code", "energy_above_hull_meV_per_atom": 17, "magnetic_order": "antiferromagnetic", "kind_of_order_is_decided_in_this_method": false}, "notes_on_the_results": {"notes": ["Part of Ta 5d lies far down, among the s bands, which pull its lower mark down to −9.8 eV, and can pull its centre too, which comes out at −3.36 eV, so neither is given as a value.", "Within 1.5 eV of the Fermi level the density of states, per eV and atom and averaged over about 0.1 eV, is highest (0.95) at −0.50 eV. It stays above half of that from −0.78 to −0.08 eV. Unaveraged, it is under 0.002, as in a gap or a very light band, from about −1.43 to −1.23 eV.", "The remaining notes are on the crystal's structure and ground state.", "The magnetic order is undecided, since the lowest states are too close to rank with confidence."]}, "run_times": {"this_property": ["Our DFT code, r²SCAN+rVV10 single point with density of states (38 atoms, 147 k-points, 507-point k-mesh for the density of states, spin-polarised): 5.1 min on 16 vCPUs (AMD EPYC)."]}}